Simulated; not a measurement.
{"formula": "SrCa3Ge2", "space_group": "Pmc2_1", "property": "band gap", "method": {"name": "HSE06, without phonons or spin–orbit coupling, but for the values that name the coupling", "program": "dft"}, "structure": {"cell": {"a": 4.894, "b": 9.051, "c": 7.909}, "sites": [["Sr", "2a", 0, 0.071, 0], ["Ca", "2a", 0, 0.33, 0.3693], ["Ca", "2b", 0.5, 0.1798, 0.6684], ["Ca", "2b", 0.5, 0.4262, 0.0429], ["Ge", "2a", 0, 0.3563, 0.7557], ["Ge", "2b", 0.5, 0.1489, 0.2795]], "relaxed_in": "r²SCAN", "starting_structure": "a calculated one from the Alexandria database"}, "values": {"band_gap_eV": 0.82, "gap_type": "direct", "valence_top_at": "Γ", "conduction_bottom_at": "Γ", "least_direct_gap_eV": 0.82, "band_gap_with_spin_orbit_eV": 0.81}, "ground_state": {"method": "r²SCAN", "program": "dft", "energy_above_hull_meV_per_atom": 6, "band_gap_eV": 0.7, "magnetic_order": "none"}, "notes_on_the_results": {"notes": ["The gap with spin–orbit coupling is HSE06's, less the 0.01 eV that the coupling takes from the gap in r²SCAN on this structure."], "on_the_method": {"known_error": "In our tests on 27 semiconductors to which it gave under 1 eV, HSE06 missed the measured gap by 0.2 eV on average."}}, "run_times": {"this_property": ["HSE06 single point with band energies (12 atoms, 54 k-points, bands at 7 k-points): 51 s on 16 vCPUs (AMD EPYC).", "r²SCAN+SOC single point with band energies (12 atoms, 54 k-points, with a search for the band edges over many further k-points): 89 s on 16 vCPUs (AMD EPYC).", "Together these used 37 vCPU-minutes.", "Of these, the runs added for a study of the band edges with spin–orbit coupling (methods run: r²SCAN+SOC) used 24 vCPU-minutes.", "A calculation may also rest on runs that weren't added for it."]}}